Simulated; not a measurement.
{"formula": "K3MnBrF6", "space_group": "P4/mbm", "property": "orbital make-up of the electronic states", "method": {"name": "r²SCAN+U (U = 1.7 eV on Mn), with Löwdin's projections of the states", "program": "our DFT code", "known_error": "In our tests on eleven compounds of Cr to Ni, VASP's U, which acts on other orbitals than our DFT code's, gave the d states 1 to 9 points more of the valence edge, in one made the lowest empty state another band's, and moved the d states' centre up by up to 0.4 eV and the anion's p down by up to 0.6 in the five where those were compared, while another choice of orbitals often changes a share by 10 to 60% of itself."}, "notes": ["Our DFT code projects the states on free atoms' orbitals, made orthogonal by Löwdin's method, and our own script averages over energy, so counts and shares are approximate.", "A shell's centre is the mean energy of the middle 80% of its filled states, over all its element's atoms, and its marks are the means around their 10% and 90% points. Its count includes its share of the bonds, so a formally empty shell has one too.", "What a shell has below the lowest energy that is counted, as in the 2s bands of N, O and F, is left out, so its count can be short.", "Energies are from the valence-band top, and states are counted down to −12 eV, or −17 for K 3p. A shell may have gaps between its marks, so its centre is a mean and needn't be a level. Weight in a distant band can pull a mark far out, and the centre too.", "The U lowers the filled states of the shell that it acts on and raises the empty ones, so these figures depend on its size.", "The shares of the highest filled and the lowest empty state are means over any states that are degenerate with them. Those within 0.3 eV can differ, since a flatter band nearby can outweigh that state.", "The rest of the states lies in shells that aren't named, such as most elements' outer s, or in no orbital, as between the atoms. Most metals' empty p shells aren't projected on, so their neighbours' counts and shares take in part of that weight.", "These states are calculated without spin–orbit coupling, which would split Br 4p.", "The remaining notes are on the crystal's structure and ground state.", "In our tests on five chlorides and bromides, the gap in r²SCAN with a U was up to 1.5 eV too narrow. We have tested no fluoride, whose gap may be several eV too narrow.", "r²SCAN+U can choose the wrong magnetic order, or give one to a crystal that really has none."], "caution": "The crystal's structure or ground state is in some doubt; see the notes after the results.", "structure": {"cell": {"a": 8.252, "c": 6.041}, "sites": [["K", "2a", 0, 0, 0], ["K", "4h", 0.1588, 0.6588, 0.5], ["Mn", "2d", 0, 0.5, 0], ["Br", "2b", 0, 0, 0.5], ["F", "4g", 0.1554, 0.6554, 0], ["F", "8k", 0.3919, 0.8919, 0.2179]], "relaxed_in": "r²SCAN+U (U = 1.7 eV on Mn)", "starting_structure": "a calculated one from the Open Quantum Materials Database"}, "values": {"filled_shells": {"K 3p": {"electrons_per_atom": 6.0, "centre_eV": -11.04, "lower_mark_eV": -11.3, "upper_mark_eV": -10.8}, "Mn 3d": {"electrons_per_atom": 4.6, "centre_eV": -4.44, "lower_mark_eV": -5.6, "upper_mark_eV": -1.5}, "Br 4p": {"electrons_per_atom": 5.8, "centre_eV": -0.23, "lower_mark_eV": -0.4, "upper_mark_eV": -0.1}, "F 2p": {"electrons_per_atom": 5.6, "centre_eV": -2.92, "lower_mark_eV": -4.8, "upper_mark_eV": -1.7}}, "shares_within_0.3_eV_of_the_valence_band_top_percent": {"Br 4p": 95, "F 2p": 2, "the rest": 3}, "shares_within_0.3_eV_of_the_conduction_band_bottom_percent": {"Mn 3d": 58, "F 2p": 38, "the rest": 4}, "shares_of_the_highest_filled_state_percent": {"Br 4p": 97, "F 2p": 1, "the rest": 3}, "shares_of_the_lowest_empty_state_percent": {"Mn 3d": 59, "F 2p": 36, "the rest": 5}, "other_spins_edge_below_the_valence_band_top_eV": 0.0, "other_spins_edge_above_the_conduction_band_bottom_eV": 0.76, "top_and_bottom_have_opposite_spins": true}, "ground_state": {"method": "r²SCAN+U", "program": "our DFT code", "energy_above_hull_meV_per_atom": 49, "magnetic_order": "ferromagnetic", "kind_of_order_is_decided_in_this_method": false}, "notes_on_the_results": {"notes": ["The highest energy at which K 3p holds most of the states is −10.52 eV, and the next band begins 4.80 eV above that.", "The remaining notes are on the crystal's structure and ground state.", "The magnetic order is undecided, since the lowest states are too close to rank with confidence.", "The gap depends on the order: in r²SCAN+U and on the same k-points, another state, with opposed spins and no net moment, has a gap that is 0.07 eV wider."]}, "run_times": {"this_property": ["Our DFT code, r²SCAN+U single point with density of states (22 atoms, 36 k-points, 441-point k-mesh for the density of states, spin-polarised): 70 s on 16 vCPUs (Intel Xeon)."]}}